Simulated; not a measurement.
{"film": "amorphous In–Ga–Zn oxide (In:Ga:Zn = 1:3:6)", "defect": "an oxygen vacancy", "method": "Plane-wave PAW DFT in VASP 6.6.1, with the potentials In_d, Ga_d_GW, Zn, O and H, at 450 eV, in a periodic amorphous cell of about 72 metal atoms, made self-consistent at the one k-point (¼, ¼, ¼). Each run begins with a rough one in PBEsol, which in a charged cell gives a BRMIX warning, as it starts from neutral atoms. Every run is a single point at a structure that r²SCAN relaxed in our DFT code, in a cell that a learned potential had quenched. A defect's structure is a minimum from a search about one site. It needn't be the lowest there, nor its charge the stable one. The cell has one defect for about 100 O, and a uniform background cancels any charge. Its O are matched to the perfect film's by the least movement, which also names any vacant site, and a distance from the defect is from the nearest of that site and its H. r²SCAN and LAK are meta-GGAs, and HSE06 is a screened hybrid. A quadrupole coupling, as NMR sees it, is C_Q = eQV_zz/h, where V_zz is the largest principal value in size of the electric field gradient at the nucleus, with the atoms at rest and no spin. η is that tensor's asymmetry, from 0 to 1, and near 1 the sign of C_Q means little. Q is 2.85783 for ²H, −25.58 for ¹⁷O, 772 for ¹¹⁵In, 107 for ⁷¹Ga and 122 for ⁶⁷Zn, in mb (Pyykkö, Mol. Phys. 116, 1328, 2018), the last good to 8%. The cores are frozen, so their polarisation is left out. The atoms described are any H, any hydroxyl's O, the nearest metal to any H on metal and, where electrons are trapped, the nearby metal or pair of metals whose spheres gain most s electrons in r²SCAN. Beside an H, those must also match the metals that hold the electrons in our DFT code. If that leaves no O or no metal, the most changed one is added, which is that within 4 Å whose 1s level the defect moves most, up or down. In, Ga and Zn count as bonded to O within 2.65, 2.35 and 2.5 Å, and to H within 2.45, 2.2 and 2.25, and H to O within 1.3.", "film's_making": "The film is modelled by 8 cubic, periodic and stoichiometric cells of 154 atoms, with no surface and no hydrogen of their own. A learned potential cooled each from a melt, at 10 K/ps from 1,900 to 700 K, at no pressure. r²SCAN relaxed the cells to zero pressure, though a cube keeps a shear stress of about 1 GPa, and aged them: it put a vacancy (neutral, and +2) or a proton at each O, or a hydride beside each metal atom, relaxed, undid that and relaxed again, and kept any form that was over 0.04 eV lower with no O–O or metal–metal bond. A wider search can still find lower ones. A sputtered or ALD film isn't made so, and its structure may differ.", "known_errors": "Against PySCF's r²SCAN with all electrons in 11 small molecules, the gradients at In, Ga and Zn were on average 10 to 12% too small with the usual potentials, and 2 to 4% with semicore ones, which free the next s and p shells. With either they were about 4% too small at O, and 3% too large at H. In four cells of amorphous InGaZnO₄, semicore potentials raised In's by 10%, Ga's by 9% and Zn's by 4%. No value here is corrected for that. In five defects' cells with the usual potentials, a cutoff of 600 eV or four k-points moved an element's in r²SCAN by under 1% on average. No larger cell was tried, and no second code has repeated a film.", "lab_check": "Against seven measured couplings of Zn, Ga and O in crystalline oxides and hydroxides, r²SCAN's median miss was 20%, which misses our bar of 15%, LAK's 20% and HSE06's 18%. r²SCAN's were 20 to 26% too small at three Ga, 43% at the one Zn, and up to 17% too large at three O. With semicore potentials, which we tried afterwards, its median miss was 18%. We found none at In or H, or in a film.", "series": "Quadrupole couplings: oxygen vacancies in amorphous In–Ga–Zn oxide (In:Ga:Zn = 1:3:6)", "cell": {"name": "cell 3, site 112", "atoms_with_no_defect": "In7 Ga21 Zn42 O84", "side_Å": 12.53, "film's_density_g/cm³": 5.44}, "charge": "0", "metals_about_the_vacant_site_in_the_perfect_film": "GaZn3", "atoms_within_4_Å_of_the_defect_or_described_below,_by_their_numbers_in_this_cell,_xyz_in_Å": "the vacant site: 0.00 0.00 0.00; Zn 42: 0.38 -0.90 1.05; Zn 54: 1.04 0.81 -0.88; Zn 68: -0.19 1.56 1.26; Ga 17: -1.28 -0.93 -1.91; O 104: -0.67 0.76 -2.27; O 149: -1.52 -1.60 1.44; Zn 29: -2.74 -0.11 0.98; O 118: 1.52 -2.40 0.67; O 109: 2.58 -0.19 -1.67; O 141: -1.77 1.01 2.32; O 86: -1.16 2.89 0.19; O 95: -2.87 -0.76 -1.06; O 83: -0.51 -2.55 -1.94; O 87: 0.69 -0.87 3.09; Zn 62: -1.83 2.27 -1.54; O 85: 1.18 2.70 -1.71; O 120: 0.81 2.16 2.80; Zn 34: 0.91 -3.64 -0.56; In 1: -1.41 -0.75 3.47; Zn 66: 1.75 0.70 3.51", "about_this_form": ["Ga 17 gains under 0.2 e of Bader charge in our DFT code's r²SCAN, or a tenth of the two trapped electrons, so it isn't counted as sharing them."], "nuclei": [{"nucleus": "¹⁷O of atom 104", "is": "the most changed O within 4 Å", "neighbours_(and_how_many_O_each_metal_has)": "Ga at 1.83 Å (3 O), Zn at 2.04 Å (4 O), Zn at 2.12 Å (4 O), Zn at 2.21 Å (3 O)", "from_the_defect_Å": 2.49, "in_the_perfect_film": "Ga at 1.90 Å (4 O), Zn at 1.99 Å (4 O), Zn at 2.05 Å (5 O), Zn at 2.21 Å (4 O)", "moved_from_there_Å": 0.16, "in_the_perfect_film_in_r²SCAN": {"C_Q_MHz": 4.65, "η": 0.8}, "C_Q_MHz": {"r²SCAN": -4.75, "LAK": -4.54, "HSE06": -4.97}, "η": {"r²SCAN": 0.33, "LAK": 0.32, "HSE06": 0.33}}, {"nucleus": "⁶⁷Zn of atom 54", "is": "a metal with a share of the trapped electrons", "neighbours": "O at 2.00, 2.07 and 2.21 Å; nearest metal Zn at 2.58 Å", "from_the_defect_Å": 1.59, "in_the_perfect_film": "O at 1.93, 1.96, 1.99 and 2.21 Å; nearest metal Zn at 2.80 Å", "moved_from_there_Å": 0.47, "s_electrons_gained_in_r²SCAN": 0.06, "in_the_perfect_film_in_r²SCAN": {"C_Q_MHz": 33.9, "η": 0.24}, "C_Q_MHz": {"r²SCAN": 21.1, "LAK": 22.1, "HSE06": 22.3}, "η": {"r²SCAN": 0.44, "LAK": 0.48, "HSE06": 0.5}}, {"nucleus": "⁷¹Ga of atom 17", "is": "a metal that gains s electrons but holds little of the trapped ones", "neighbours": "O at 1.80, 1.81 and 1.83 Å; nearest metal Zn at 3.08 Å", "from_the_defect_Å": 2.48, "in_the_perfect_film": "O at 1.84, 1.87, 1.90 and 1.93 Å; nearest metal Zn at 2.81 Å", "moved_from_there_Å": 0.56, "s_electrons_gained_in_r²SCAN": 0.06, "in_the_perfect_film_in_r²SCAN": {"C_Q_MHz": 18.2, "η": 0.21}, "C_Q_MHz": {"r²SCAN": 55.9, "LAK": 56.4, "HSE06": 58.2}, "η": {"r²SCAN": 0.26, "LAK": 0.26, "HSE06": 0.27}}], "other_atoms_within_4_Å": {"columns": "the atom (and its neighbours), its distance from the defect in Å, C_Q in MHz in the perfect film in r²SCAN, the same here in r²SCAN, LAK and HSE06, and η here in r²SCAN", "rows": ["Zn 42 (3 O, was 4 O) 1.43 20.7 16.6 17.2 17.4 0.83", "Zn 68 (3 O, was 4 O) 2.01 15.1 -11.1 -10.7 -11.0 0.72", "O 149 (InZn3) 2.64 2.31 -1.17 1.09 -1.20 0.91", "Zn 29 (4 O, was 5 O) 2.91 29.3 42.5 43.5 42.8 0.42", "O 118 (GaZn2) 2.92 4.98 5.49 5.11 5.67 0.38", "O 109 (GaZn2) 3.08 5.31 5.61 5.26 5.78 0.20", "O 141 (InZn3) 3.09 1.79 2.02 1.92 2.09 0.82", "O 86 (Zn4) 3.12 -1.80 1.53 1.50 1.53 0.87", "O 95 (InGa2Zn) 3.15 3.26 3.72 3.52 3.89 0.72", "O 83 (GaZn3) 3.24 -4.39 -4.94 -4.73 -5.12 0.47", "O 87 (InZn3) 3.28 -1.80 2.11 1.93 2.24 0.57", "Zn 62 (4 O) 3.30 18.2 18.2 18.6 18.4 0.67", "O 85 (GaZn3) 3.41 2.51 -2.17 -2.08 -2.27 0.66", "O 120 (Zn3) 3.63 5.01 4.03 3.77 4.21 0.23", "Zn 34 (4 O) 3.79 -36.7 37.9 38.3 38.5 0.89", "In 1 (6 O, was 5 O) 3.82 258 210 208 220 0.14", "Zn 66 (4 O, was 3 O) 3.98 57.6 40.6 41.2 41.3 0.14"]}, "run_times": ["r²SCAN ground state, with core levels and field gradients, in VASP, 2 runs (153 to 154 atoms): 355 to 367 s each on 16 vCPUs (AMD EPYC, Intel Xeon).", "LAK ground state, with core levels and field gradients, in VASP (153 atoms): 760 s on 16 vCPUs (AMD EPYC).", "HSE06 ground state, with core levels and field gradients, in VASP (153 atoms): 2,499 s on 16 vCPUs (Intel Xeon)."]}